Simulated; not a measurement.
{"formula": "SrMgPdSn2", "space_group": "I-4m2", "property": "optical response and colour of a metal", "method": {"name": "r²SCAN", "program": "dft", "known_error": "In our tests on 21 metals, its reflectance near 633 nm missed the measured one by 4 percentage points in the median, but by 19 to 28 in copper, TiN and AuAl₂, and in an earlier test by 38 in VN."}, "notes": ["The spectrum is that of independent particles, without local fields or spin–orbit coupling. The free electrons' damping isn't calculated, but taken as 0.1 eV. The transitions between bands are smeared by 0.1 eV, and their lifetimes, which would smooth peaks and dips, are left out.", "A reflectance is a flat surface's at normal incidence, and the colour is that of its mirror reflection in daylight. They and ε are means over polarisations. The film is free-standing and has that mean ε, and the sunlight is AM1.5G. The sphere is far smaller than the wavelength, and a value for a range is a mean over photon energy. The dip is the lowest clear local minimum from 390 to 750 nm, and its place is only rough.", "The lowest plasmon is taken as the first energy at which ε₁ rises through zero with an ε₂ under 2, or under 5 if that zero is sharp. The strongest peak of energy loss can lie far higher. Over 8 eV ε₁ often grazes zero, so the plasmon can be many eV wide, and another zero could have counted. Its energy hasn't been tested against measurement."], "values": {"unscreened_plasma_energy_of_free_electrons_eV": 4.34, "least_unscreened_plasma_energy_over_polarisations_eV": 4.23, "polarisation_of_plasmon_and_onset": "none, as they are those of the mean ε", "lowest_plasmon_eV": 12.38, "interband_onset_eV": null, "reflectance_percent": {"450 nm": 49, "550 nm": 44, "633 nm": 42, "650 nm": 41}, "permittivity_at_633_nm": {"ε1": 2.1, "ε2": 14}, "dip_in_reflectance": {"wavelength_nm": 670, "reflectance_percent": 41}, "interband_ε2": {"0.5 eV": 29, "0.75 eV": 26, "1 eV": 19, "1.25 eV": 12, "1.5 eV": 11, "2 eV": 13, "3 eV": 8.9, "5 eV": 6.4}, "colour_CIELAB": {"L*": 73, "a*": -2, "b*": -4, "C*": 4}, "sunlight_absorbed_by_an_opaque_piece_percent": 49, "daylight_through_a_10_nm_film_percent": 32, "width_of_hyperbolic_range_eV": 0.0, "absorption_of_a_small_sphere_in_water_um2_per_um3": {"400 to 700 nm": 18, "700 to 1350 nm": 10}, "mean_interband_ε2_from_800_to_2500_nm": 19}, "structure": {"cell": {"a": 4.549, "c": 12.096}, "sites": [["Sr", "2a", 0, 0, 0], ["Mg", "2c", 0, 0.5, 0.25], ["Pd", "2d", 0, 0.5, 0.75], ["Sn", "4e", 0, 0, 0.382]], "relaxed_in": "r²SCAN", "starting_structure": "a calculated one from the Alexandria database"}, "ground_state": {"method": "r²SCAN", "program": "dft", "energy_above_hull_meV_per_atom": 58, "magnetic_order": "none"}, "notes_on_the_results": {"notes": ["The free electrons' plasma energy is 4.34 eV (4.4 across c and 4.2 along c). The mean ε₁ first rises through zero at 1.42 eV, but with an ε₂ of 11 that is too damped to count as a plasmon. The lowest zero that is sharp, or has little loss, is the plasmon at 12.38 eV.", "Up to 8 eV, the mean ε₂ of the transitions between bands has local peaks of 29 at 0.6 eV, 14 at 2.5 eV and 12 at 3.8 eV. It is already over 1 at 0.3 eV, the lowest energy that is looked at, so no onset is given. A clear window, in which it stays under 1 just above the plasmon, is looked for only where the plasmon lies under 5 eV.", "At 633 nm, by axis, ε is 4.9 + 8.1i across c and −3.5 + 25i along c. Depending on the polarisation, it reflects 32% across c and 60% along c, a contrast of 28 points.", "Between 0.5 and 5 eV, a small sphere of it in water absorbs with its most prominent peak at 3.48 eV, where its cross-section for each volume is 35 μm² per μm³ and ε is −1.5 + 7.1i for the polarisation that absorbs most. By 5 eV that cross-section has risen further, to 81. The sphere's plasmon needs ε₁ near −3.5 and a small ε₂.", "From 2.88 eV to 3.90 eV, ε₁ is negative for one polarisation and positive for another, and that is the widest of several such stretches. But to count as hyperbolic it has to be larger in size than ε₂ in both, and no such range is 0.05 eV wide. Within that stretch it comes nearest at 3.17 eV, where ε is 3.9 + 7.2i across c and −4.3 + 8.1i along c."]}, "run_times": {"this_property": ["r²SCAN single point with independent-particle optics (5 atoms, 512 k-points, 80 bands, k·p interpolation between the k-points): 70 s on 4 vCPUs (Intel Xeon)."]}}